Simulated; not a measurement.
{"formula": "Ag2SnTeS2", "space_group": "Imm2", "property": "surface energy and band edges", "of": {"face": "(1 2 1)", "terminations": ["half a plane of S, with Sn at 0.39 Å beneath it as cut", "half a plane of S, with AgS at 1.00 Å beneath it as cut"]}, "method": {"name": "r²SCAN+rVV10 on a slab", "program": "dft"}, "notes": ["The cut leaves half of one plane on each side, and a face that ends in a whole plane can have very different values.", "The cut breaks 4.7 Ag–S (2.52 to 2.53 Å), 1.9 Ag–Te (2.85 Å), 1.9 Sn–Te (2.81 Å) and 0.9 Sn–S (2.39 Å) bonds per nm², for the two new faces together.", "The slab's two sides differ, so its energy and stress are their means, and any pair of numbers is in the order of the terminations.", "The slab is bare and stoichiometric. A learned potential (PET-OMat) chose its cut.", "The values leave out spin–orbit coupling.", "The remaining notes are on the crystal's structure and ground state.", "r²SCAN+rVV10 puts Cu's and Ag's filled d levels too high, so such a compound's gap is typically 0.6 to 1.1 eV too narrow, and can close."], "caution": "Some of these results are doubtful; see the notes after them.", "values": {"mean_surface_energy_J_per_m2": null, "ionisation_energy_eV": null, "electron_affinity_eV": null}, "structure": {"cell": {"a": 4.295, "b": 12.346, "c": 6.053}, "sites": [["Ag", "4d", 0, 0.3155, 0], ["Sn", "2a", 0, 0, 0.0825], ["Te", "2b", 0, 0.5, 0.284], ["S", "4d", 0, 0.1661, 0.286]], "relaxed_in": "r²SCAN+rVV10", "starting_structure": "a calculated one, made by putting other elements into a structure from the Materials Project or the Crystallography Open Database and relaxing it with the learned potential PET-OMat", "slab": {"atoms": 84, "thickness_A": 21.3, "surface_cell": {"a": 7.42, "b": 14.4, "gamma": 99.8}}}, "ground_state": {"method": "r²SCAN+rVV10", "program": "dft", "energy_above_hull_meV_per_atom": 67, "magnetic_order": "none"}, "notes_on_the_results": {"notes": ["As cut, the slab seems to have an electric field inside, from a polar cut or from charge that passes between its sides, and it wasn't relaxed. Another termination of this face needn't have one. Such a field tilts a slab's levels, and makes its energy depend on its thickness. So its figures are unreliable, and none is given as a value."], "on_the_method": {"known_error": "None applies, since it gives no value."}}, "run_times": {"this_property": ["The learned potential PET-OMat, first guess at the structure, which DFT may not use (6 atoms): 7 s on 4 vCPUs (Intel Xeon).", "The learned potential PET-OMat, screening and relaxations of candidate slabs, 5 runs (at most 128 atoms): from 23 s (1 face) to 2.5 min (14 faces) on 16 vCPUs, summing to 6.2 min.", "r²SCAN+rVV10 single point, 16 runs: from 18 s (12 atoms, 112 k-points) to 6.7 min (84 atoms, 32 k-points, cell with vacuum) on 16 vCPUs (AMD EPYC), summing to 29 min.", "r²SCAN+rVV10 single point, 8 runs: from 16 s (6 atoms, 160 k-points) to 47 s (18 atoms, 35 k-points, cell with vacuum) on 4 vCPUs (AMD EPYC), summing to 3.8 min.", "r²SCAN+rVV10 relaxation in a fixed cell, 3 runs (cell with vacuum): from 26 s (24 atoms, 24 k-points, 4 steps) to 89 s (48 atoms, 8 k-points, 7 steps) on 16 vCPUs (AMD EPYC), summing to 2.5 min.", "r²SCAN+rVV10 single point with band energies (24 atoms, 35 k-points, bands at 26 k-points, cell with vacuum): 50 s on 16 vCPUs (AMD EPYC).", "r²SCAN+rVV10 single point with band energies (6 atoms, 135 k-points, bands at 1 k-point): 9 s on 4 vCPUs (AMD EPYC).", "HSE06 single point with band energies (6 atoms, 135 k-points, bands at 4 k-points): 42 s on 16 vCPUs (Intel Xeon).", "HSE06 single point, 2 runs: 60 s (6 atoms, 135 k-points) and 2.9 min (18 atoms, 12 k-points, cell with vacuum) on 16 vCPUs.", "Together these used 12 vCPU-hours.", "These runs were for 7 cuts of its faces together."]}}